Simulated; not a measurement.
{"formula": "Li3VO4·8H2O", "space_group": "P1", "property": "surface energy and band edges", "of": {"face": "(0 1 0)", "terminations": ["half a plane of H, with H at 0.10 Å and O at 0.47 Å beneath it as cut", "half a plane of H, with O at 0.80 Å beneath it as cut"]}, "method": {"name": "r²SCAN+rVV10 on a slab", "program": "dft"}, "notes": ["The cut leaves half of one plane on each side, and a face that ends in a whole plane can have very different values.", "The slab's two sides differ, so its energy and stress are their means, and any pair of numbers is in the order of the terminations.", "The slab is bare and stoichiometric. A learned potential (PET-OMat) chose its cut.", "The remaining notes are on the crystal's structure and ground state.", "In a chromate or an alkali metal's vanadate, the gap in r²SCAN+rVV10 can be too wide, as four were by 15 to 23% in our tests."], "caution": "Some of these results are doubtful; see the notes after them.", "structure": {"cell": {"a": 5.859, "b": 6.448, "c": 7.229, "alpha": 88.92, "beta": 89.54, "gamma": 88.95}, "sites": [["Li", "1a", 0, 0, 0], ["Li", "1a", 0.0929, 0.6165, 0.4833], ["Li", "1a", 0.5005, 0.1096, 0.7679], ["V", "1a", 0.5861, 0.4913, 0.2692], ["O", "1a", 0.0109, 0.4978, 0.7251], ["O", "1a", 0.0135, 0.911, 0.4967], ["O", "1a", 0.0862, 0.1641, 0.2063], ["O", "1a", 0.0871, 0.7135, 0.0332], ["O", "1a", 0.166, 0.1067, 0.7874], ["O", "1a", 0.4223, 0.5956, 0.4433], ["O", "1a", 0.523, 0.6169, 0.0643], ["O", "1a", 0.523, 0.2338, 0.25], ["O", "1a", 0.5633, 0.9733, 0.5354], ["O", "1a", 0.5668, 0.4042, 0.7547], ["O", "1a", 0.6655, -0.0041, 0.9816], ["O", "1a", 0.8719, 0.5117, 0.3106], ["H", "1a", 0.0373, 0.5794, 0.8374], ["H", "1a", 0.0469, 0.9996, 0.3866], ["H", "1a", 0.1147, 0.0334, 0.6757], ["H", "1a", 0.1188, 0.2533, 0.7661], ["H", "1a", 0.2513, 0.1968, 0.2172], ["H", "1a", 0.2521, 0.6789, 0.0523], ["H", "1a", 0.4992, 0.482, 0.6482], ["H", "1a", 0.4997, 0.8379, 0.5005], ["H", "1a", 0.538, 0.486, 0.8683], ["H", "1a", 0.541, 0.0693, 0.4269], ["H", "1a", 0.6115, 0.0846, 0.086], ["H", "1a", 0.6153, 0.8529, 0.0143], ["H", "1a", 0.8461, 0.9268, 0.5139], ["H", "1a", 0.8467, 0.4645, 0.73], ["H", "1a", 1.0018, 0.2916, 0.2442], ["H", "1a", 1.0032, 0.6399, 0.1337]], "relaxed_in": "r²SCAN+rVV10", "starting_structure": "a calculated one from the Materials Project", "slab": {"atoms": 192, "thickness_A": 19.3, "surface_cell": {"a": 7.23, "b": 11.72, "gamma": 89.5}}}, "values": {"mean_surface_energy_J_per_m2": null, "ionisation_energy_eV": null, "electron_affinity_eV": null}, "ground_state": {"method": "r²SCAN+rVV10", "program": "dft", "energy_above_hull_meV_per_atom": 0, "magnetic_order": "none"}, "notes_on_the_results": {"notes": ["As cut, the slab has an electric field inside, from a polar cut or from charge that passes between its sides, and it wasn't relaxed. Another termination of this face needn't have one. Such a field tilts a slab's levels, and makes its energy depend on its thickness. So its figures are unreliable, and none is given as a value.", "The cut breaks 4.7 Li–O (1.92 to 1.95 Å) and 1.2 O–H (0.99 Å) bonds per nm², besides 3.5 O–H (1.66 to 1.69 Å) contacts, for the two new faces together."], "on_the_method": {"known_error": "None applies, since it gives no value."}}, "run_times": {"this_property": ["The learned potential PET-OMat, first guess at the structure, which DFT may not use (32 atoms): 19 s on 4 vCPUs (AMD EPYC).", "The learned potential PET-OMat, screening and relaxations of candidate slabs, 6 runs (at most 128 atoms): from 5.9 min (1 face) to 17 min (15 faces) on 16 vCPUs, summing to 60 min.", "r²SCAN+rVV10 single point, 28 runs: from 9 s (32 atoms, 48 k-points) to 6.2 min (192 atoms, 45 k-points, cell with vacuum) on 16 vCPUs (AMD EPYC), summing to 42 min.", "r²SCAN+rVV10 single point with band energies, 2 runs (32 atoms, bands at 1 k-point): 7 s (36 k-points) and 7 s (24 k-points) on 16 vCPUs (AMD EPYC).", "HSE06 single point with band energies (32 atoms, 24 k-points, bands at 7 k-points): 34 s on 16 vCPUs (AMD EPYC).", "Together these used 27 vCPU-hours.", "These runs were for 8 cuts of its faces together."]}}